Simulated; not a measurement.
{"formula": "Sc2Br2Cl", "space_group": "C2/m", "property": "spin–orbit splittings at the band edges", "method": {"name": "r²SCAN with spin–orbit coupling", "program": "dft", "known_error": "In our tests on 11 semiconductors with no atom heavier than tellurium, r²SCAN's split-off energies were typically 5% under the measured ones (in Carrier and Wei, arXiv:cond-mat/0403409), while its gaps are usually too narrow, and its spin splittings have had only one test against measurement (Sakano et al., arXiv:1205.3005)."}, "notes": ["The bands, and so the gap, were made self-consistent with spin–orbit coupling, with no atom moved.", "The crystal has an inversion, which with time reversal keeps every level twofold, so no band's spins are split.", "Coordinates of k are in the reciprocal axes of the conventional cell."], "caution": "The crystal's structure or ground state is in some doubt; see the notes after the results.", "values": {"r²SCAN_gap_without_the_coupling_eV": 0.72, "r²SCAN_gap_with_the_coupling_eV": 0.72, "valence_top_at": "Γ", "conduction_bottom_at": "near k = (0, 0.44, 0.5)", "valence_spin_splitting_meV": 0, "valence_spin_splitting_coefficient_α_eV_Å": 0, "conduction_spin_splitting_meV": 0, "conduction_spin_splitting_coefficient_α_eV_Å": 0}, "structure": {"cell": {"a": 16.156, "b": 3.602, "c": 9.593, "beta": 108.4}, "sites": [["Sc", "4i", 0.0747, 0, 0.2518], ["Sc", "4i", 0.4157, 0, 0.0337], ["Br", "4i", 0.2048, 0, 0.1377], ["Br", "4i", 0.3673, 0, 0.5383], ["Cl", "4i", 0.0828, 0, 0.7678]], "relaxed_in": "r²SCAN+rVV10", "starting_structure": "a calculated one from the Open Quantum Materials Database"}, "ground_state": {"method": "r²SCAN+rVV10", "program": "dft", "energy_above_hull_meV_per_atom": 1, "magnetic_order": "none"}, "notes_on_the_results": {"notes": ["Without the coupling, neither edge is a threefold level that lies clear of the other bands, so no split-off energy is given.", "The remaining notes are on the crystal's structure and ground state.", "At its size, the gap in r²SCAN+rVV10 is typically 20 to 40% too narrow, by our tests, and can be under half the real one."]}, "run_times": {"this_property": ["r²SCAN single point (10 atoms, 60 k-points): 7 s on 4 vCPUs (Intel Xeon 6975P-C).", "r²SCAN single point (10 atoms, 160 k-points): 3 s on one H100 GPU.", "r²SCAN single point with band energies, 3 runs (10 atoms, 96 k-points): from 8 s (bands at 15 k-points) to 17 s (bands at 138 k-points) on 4 vCPUs, summing to 38 s.", "r²SCAN+SOC single point with band energies (10 atoms, 60 k-points, with a search for the band edges over many further k-points): 38 s on 16 vCPUs (AMD EPYC).", "Together these used 13 vCPU-minutes and 3 s of an H100."]}}